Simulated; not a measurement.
{"property": "adsorption energy beyond DFT", "adsorbate": "OH", "adsorbate_name": "hydroxyl radical", "adsorbate_formula": "HO", "surface": "bare Cu(111)", "series": ["Adsorption of OHx on bare Cu(111), changing the number of H", "Adsorption of the radicals CH3, NH2, OH and F on bare Cu(111), changing the element", "Adsorption of OH on the close-packed faces of bare metals, changing the metal", "Adsorption of OH on bare Cu, changing the face", "Adsorption of OH on the metals, nitrides and oxides that meet in selective deposition, changing the surface"], "definition": "The energy of the slab with one adsorbate, less those of the relaxed clean slab and the free adsorbate, so that a negative one means binding. It has no zero-point, thermal or spin–orbit term.", "slab": "The slab was cut from the bulk crystal, with 4 atomic layers. The lowest 2 are held at the bulk's places. Its cell has 64 Cu, and one adsorbate on one side, which is 1.14 per nm².", "structures": "A value beyond DFT is from single points on r²SCAN+rVV10's lattice and structures, and not at its own minimum. The structure with the adsorbate is the lowest found in which it stays whole, from poses that learned potentials proposed. Its O is bonded to 3 Cu of the surface, in a hollow with no atom of the next layer beneath it.", "methods": {"RPA": "Exact exchange and the RPA's correlation on PBEsol's orbitals, with PAW, cutoffs of 570 eV for the orbitals and 200 eV for the response, and the DFT code's own corrections for that cutoff and for the mesh. It takes the whole slab, without spin, in a cell 22 Å high, with a shifted 2×2 mesh, and the free adsorbate in a box, spin-polarised, with 1 unpaired electron. The slab has Fermi–Dirac smearing of 0.1 eV.", "the functionals": "Plane-wave PAW DFT, with a dipole correction and Gaussian smearing of 0.2 eV, extrapolated to none. r²SCAN+rVV10 relaxed the slabs at a cutoff of 570 eV with a shifted 2×2 mesh, and their energies are single points with a shifted 4×4 mesh. rev-vdW-DF2, vdW-DF2 and RPBE each relaxed the lowest structure and its references again, with no search of its own (so a looser form may be lower in it) and with the slab scaled to its own lattice, at 510 eV (570 for vdW-DF2). The free adsorbate is in a box, at Γ with 0.01 eV of smearing. The DFT code's cutoffs are the middle of a smooth edge, and its single points have its search for lower electronic states. The slab's runs have no spin, and that with the adsorbate was tested for a magnetic state."}, "known_errors": {"beyond DFT": "Against 14 measured energies of H, O, I, CH₃, CO and NO on late transition metals, RPA erred by 0.12 eV (6%) on average, which met our marks; r²SCAN+rVV10 erred by 0.54 eV (27%) in the same cases. In tests of convergence alone, a finer mesh or a higher response cutoff moved the RPA by 0.01 eV (1%) on average.", "the functionals": "Against 21 measured energies of atoms, CH₃, CO and NO on late transition metals, most at a higher coverage than ours, r²SCAN+rVV10 failed our check. It missed them by 0.55 eV on average (23% of their mean), always binding too strongly, and changes between like cases by 0.14 eV (38%). The other methods' errors in the energies were 20% in rev-vdW-DF2, 8% in vdW-DF2 and 8% in RPBE. For CO and NO alone r²SCAN+rVV10's error was 51%, and it put CO on another site on 4 of 5 metals where it is measured on top. Against the RPA on its own structures, on Cu, Ru, Mo and TiN, r²SCAN+rVV10 bound molecules more strongly by 0.42 eV on average (44%, in 38 cases), and atoms and radicals by 0.45 eV (12%, in 17). rev-vdW-DF2 did so by 21% and 13%. In 70 random cases, two searches that were at least as thorough as this one differed by over 0.05 eV in five (by up to 1.2 eV, or about 50%), and in a sixth only one of them found a minimum with the molecule whole. So a lower structure is missed in a few per cent or more. In 25 cases, 1.3 to 2 times the area moved the energy by 0.02 eV on average (1%), and 0.19 at most. On ten metallic faces two more held layers moved CO's and O's energies by 0.06 eV on average (2%), and by 0.13 at most."}, "adsorption_energy_eV": {"RPA": -2.83, "r²SCAN+rVV10": -3.21, "rev-vdW-DF2": -3.18, "vdW-DF2": -2.9, "RPBE": -2.63}, "agreement": "All the methods agree on the sign.", "structure": {"about": "In Å, from the slab's nearest atom, with z along the outward normal.", "cell_ang": [[10.07, 0.0, 0.0], [-5.035, 8.721, 0.0], [0.0, 0.0, 23.0]], "adsorbate": ["O -1.33 -0.78 1.27", "H -1.31 -0.79 2.24"], "nearest_atoms_of_the_slab": ["Cu 0.00 0.00 0.00", "Cu -1.34 -2.32 0.00", "Cu -2.67 0.00 0.00", "Cu 1.22 -2.25 -0.08", "Cu -1.33 2.17 -0.08", "Cu -3.89 -2.25 -0.08", "Cu -1.33 0.66 -2.06", "Cu -2.58 -1.50 -2.06", "Cu -0.08 -1.50 -2.06", "Cu -0.07 -4.43 -0.06"]}, "run_times": ["the RPA on PBEsol's orbitals, in the DFT code, 2 runs (64 to 66 atoms): 107 to 110 s each on one H200.", "the RPA on PBEsol's orbitals, for the free adsorbate, in the DFT code (2 atoms): 11 s on one H200."]}